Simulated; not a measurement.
{"formula": "GaI3", "space_group": "P2_1/c", "property": "Bader charges", "method": {"name": "r²SCAN+rVV10, with Bader's analysis of the density", "program": "our DFT code", "known_error": "In our tests on over 100 crystals, our DFT code's and VASP's mean charges of an element differed by 0.01 e in the median, and by about 0.3 e at most, in perchlorates, where our DFT code's match a calculation with all the electrons."}, "notes": ["A Bader charge is not an oxidation state: in a salt it's usually smaller, and in an alloy it also counts how the atoms share the space.", "Our own script averages the atoms' charges, and gives any maximum of the density on a bond between two like atoms of a non-metal or metalloid to those atoms.", "The values leave out spin–orbit coupling.", "The remaining notes are on the crystal's structure and ground state.", "Only estimates put some other structures of this formula higher, so one may still be lower. They rest on stored DFT results in our DFT code's r²SCAN+D4, shifted by a fit to the scale of our DFT code's r²SCAN+rVV10. Only the shift depends on structures that a learned potential relaxed.", "In a crystal of molecules, the gap in r²SCAN+rVV10 was typically 35 to 45% narrower than by G₀W₀ in our tests.", "With spin–orbit coupling a gap in r²SCAN+rVV10 is usually too narrow, so it needn't be nearer the real one than the gap without."], "structure": {"cell": {"a": 9.546, "b": 6.008, "c": 11.78, "beta": 107.75}, "sites": [["Ga", "4e", 0.1979, 0.0016, 0.0489], ["I", "4e", 0.0007, 0.7316, 0.3801], ["I", "4e", 0.3316, 0.2438, 0.4502], ["I", "4e", 0.3334, 0.7522, 0.7135]], "relaxed_in": "r²SCAN+rVV10", "starting_structure": "a measured one from the Crystallography Open Database"}, "values": {"mean_charges_e": {"Ga": 1.03, "I": -0.34}, "mean_basin_volumes_Å3": {"Ga": 15.9, "I": 48.3}}, "ground_state": {"method": "r²SCAN+rVV10", "program": "our DFT code", "energy_above_hull_meV_per_atom": 0, "magnetic_order": "none"}, "run_times": {"this_property": ["Our DFT code, r²SCAN+rVV10 single point with Bader charges (16 atoms, 60 k-points): 15 s on 16 vCPUs (AMD EPYC)."]}}